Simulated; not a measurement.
{"material": "amorphous Si₁₃In₁₀As₆S₇₁", "family": "infrared chalcogenide glasses", "design": {"base": "S", "second": "As", "second_percent": 6, "third": "Si", "third_percent": 13, "fourth": "In", "fourth_percent": 10}, "nominal_atomic_percent": {"As": 6.0, "In": 10.0, "S": 71.0, "Si": 13.0}, "method": "One cell of this glass, which learned potentials quenched from the melt and DFT then relaxed. One cell's values scatter about the glass's. The melts were cooled under a load, which was chosen to bring six trial glasses near their measured densities. So fast a quench leaves more disorder than a real glass has, and the composition may really crystallise or unmix. VASP then calculated the cells in r²SCAN+rVV10 at one k-point, without spin. A cell counts as relaxed if no force is over 0.15 eV/Å. A learned potential proposes how the ions follow a strain or a field, and directions in which it slides are pinned. That can leave one cell's modulus a fifth too high. The moduli are Voigt's averages, an upper bound. Neighbours are counted within 0.4 Å of the sum of their covalent radii but not across four-membered rings, and their means are over the atoms. The mean bond length averages each kind of bond's median. The formation energy is from the elements' crystals and molecules, whose runs had their own cutoff and k-meshes, with no correction. The electrons' responses are plain r²SCAN's. The spectrum is of independent electrons on a finer mesh, with the empty bands raised by HSE06's shift. Tauc's line is fitted where α is 100,000 to 400,000 per cm. The index is at 1550 nm, from that spectrum alone. The index leaves out the defects' absorption, below the Tauc gap or under 0.25 eV in r²SCAN. A nearly gapless cell's index can be a fifth from the others'.", "check_against_measurements": {"summary": "Against measurements on chalcogenide films and glasses, this method's mean error, and its root-mean-square error in a change, were: density 3% low and 4% (32 cases, and 1 with no value); Young's modulus 14% low and 20% (32 cases); index 7% high and 11% (18 cases); dielectric constant κ 4% high and 24% (8 cases, and 2 with no value); Tauc gap 22% low and 29% (27 cases). Over amorphous materials of all sorts, they were 1% high and 2% for 50 bond lengths, and 1% high and 13% for 53 coordination numbers. Between like materials the Tauc gap did no better than predicting no change. There were too few cases to judge dielectric constant κ. No formation energy or thermal conductivity was compared.", "properties": {"density": {"bar": "met", "least_change_taken_as_resolved": "10%"}, "Young's modulus": {"bar": "missed, with an error in a change of 20%, against a bar of 13% and 44% for predicting no change", "least_change_taken_as_resolved": "22%"}, "refractive index": {"bar": "missed, with an error in a change of 11%, against a bar of 3.5% and 22% for predicting no change", "least_change_taken_as_resolved": "13%"}, "mean bond length": {"bar": "missed, with an error in a change of 2.7% among films, against a bar of 2% and 22% for predicting no change", "least_change_taken_as_resolved": "4%"}, "mean coordination number": {"bar": "missed, with an error in a change of 13% (15% among films), against a bar of 10% and 69% for predicting no change", "least_change_taken_as_resolved": "17%"}}, "failed": {"Tauc gap, between like materials": "an error in a change of 29%, against a bar of 9% and 24% for predicting no change"}}, "atoms_in_the_cell": {"As": 6, "In": 10, "S": 71, "Si": 13}, "density_g_per_cm3": 2.716, "mean_coordination": 2.68, "mean_bond_length_angstrom": 2.276, "formation_energy_ev_per_atom": -0.365, "failures": ["It gave no elastic constants. The learned potential, which proposes the ions' moves, kept sliding into other minima."], "structure_from_the_learned_potential": {"cubic_cell_side_angstrom": 13.739, "positions_angstrom": {"As": [[12.594, 1.426, 13.005], [1.718, 3.661, 5.708], [9.821, 8.541, 2.691], [1.972, 13.437, 3.236], [4.138, 9.024, 1.386], [2.564, 6.245, 11.036]], "In": [[12.023, 1.527, 5.364], [2.378, 9.497, 12.469], [13.107, 2.368, 8.601], [8.255, 3.56, 4.075], [10.351, 5.508, 6.351], [1.198, 12.882, 9.013], [3.035, 10.948, 5.454], [9.266, 13.439, 4.604], [12.481, 11.526, 5.834], [11.682, 9.9, 13.476]], "S": [[9.759, 8.566, 0.431], [2.262, 11.229, 3.165], [7.256, 0.148, 12.825], [6.423, 1.894, 10.185], [1.222, 11.475, 11.184], [3.024, 0.801, 9.257], [10.878, 5.422, 12.63], [11.451, 11.284, 11.425], [7.325, 9.368, 8.965], [2.946, 6.573, 7.793], [4.639, 2.502, 13.193], [3.127, 7.469, 4.219], [5.758, 11.595, 3.44], [4.069, 0.457, 2.593], [4.991, 3.652, 7.356], [8.348, 3.827, 6.685], [4.574, 12.383, 6.713], [7.699, 3.718, 13.049], [10.23, 1.818, 3.679], [1.218, 6.977, 5.12], [9.247, 11.696, 2.844], [12.889, 10.682, 1.706], [4.719, 5.627, 1.277], [10.282, 8.004, 10.342], [2.011, 8.489, 0.972], [7.574, 6.665, 11.456], [1.53, 5.743, 8.998], [11.313, 3.154, 7.116], [13.726, 4.615, 0.229], [3.664, 2.89, 4.706], [12.647, 3.051, 0.977], [4.991, 7.251, 0.068], [8.478, 12.718, 9.688], [8.659, 2.686, 0.833], [12.413, 6.66, 7.17], [10.14, 6.321, 2.207], [2.773, 5.296, 1.732], [3.968, 8.618, 5.623], [10.688, 1.951, 11.862], [7.876, 10.142, 12.059], [0.122, 6.051, 3.756], [6.38, 5.277, 4.367], [7.093, 0.522, 5.473], [0.325, 3.928, 3.944], [13.347, 9.538, 8.862], [12.773, 0.13, 9.462], [1.094, 13.604, 1.127], [7.222, 2.25, 2.196], [4.401, 10.556, 13.558], [3.261, 8.27, 10.517], [3.515, 0.872, 12.566], [3.454, 2.397, 2.721], [2.327, 1.527, 11.045], [1.061, 11.829, 6.763], [13.474, 8.588, 12.152], [6.336, 6.564, 7.701], [12.32, 9.306, 4.832], [11.509, 10.026, 8.03], [7.541, 8.657, 2.974], [5.402, 12.099, 10.44], [10.391, 4.987, 3.762], [4.443, 5.051, 10.5], [1.961, 4.132, 0.155], [9.399, 7.854, 6.188], [7.73, 10.863, 5.865], [11.41, 13.731, 0.562], [12.78, 13.188, 3.804], [0.735, 1.722, 6.401], [13.274, 3.918, 10.553], [10.873, 13.271, 6.551], [9.769, 4.483, 9.746]], "Si": [[6.217, 12.351, 5.417], [9.605, 6.137, 11.084], [7.643, 10.633, 3.72], [13.193, 10.267, 10.89], [8.253, 8.546, 10.716], [11.41, 8.394, 6.524], [6.872, 13.634, 10.726], [4.665, 5.465, 8.431], [11.256, 3.887, 11.176], [6.534, 2.073, 12.316], [7.243, 11.051, 10.23], [6.505, 4.877, 6.392], [12.956, 12.774, 1.713]]}}, "structure_relaxed_by_dft": {"cubic_cell_side_angstrom": 13.737, "positions_angstrom": {"As": [[12.659, 1.452, 13.051], [1.819, 3.677, 5.839], [9.774, 8.391, 2.656], [1.893, 13.17, 3.18], [4.036, 8.817, 1.472], [2.596, 6.363, 11.021]], "In": [[11.965, 1.508, 5.265], [2.161, 9.481, 12.641], [13.156, 2.272, 8.564], [8.479, 3.491, 4.219], [10.401, 5.498, 6.615], [1.082, 12.845, 9.1], [3.063, 11.0, 5.564], [9.219, 13.338, 4.451], [12.478, 11.497, 5.828], [11.498, 9.808, 13.467]], "S": [[9.595, 8.417, 0.406], [2.197, 10.972, 3.251], [7.342, 0.202, 12.756], [6.323, 1.872, 10.125], [1.146, 11.528, 11.339], [2.734, 0.99, 9.356], [10.98, 5.517, 12.558], [11.334, 11.253, 11.449], [7.22, 9.354, 8.939], [2.959, 6.614, 7.682], [4.658, 2.445, 13.211], [3.45, 7.444, 4.474], [5.653, 11.438, 3.497], [4.068, 0.479, 2.73], [4.922, 3.629, 7.333], [8.338, 3.731, 6.797], [4.659, 12.404, 6.789], [7.661, 3.772, 12.855], [10.21, 1.728, 3.477], [1.363, 7.64, 4.765], [9.099, 11.6, 2.676], [12.718, 10.58, 1.723], [4.964, 5.545, 1.038], [10.269, 8.061, 10.27], [1.935, 8.218, 1.095], [7.605, 6.647, 11.383], [1.534, 6.037, 8.995], [11.333, 3.121, 7.071], [0.1, 4.58, 0.223], [3.628, 3.16, 4.505], [12.861, 3.004, 1.084], [5.091, 7.293, 0.033], [8.382, 12.691, 9.577], [8.509, 3.029, 0.842], [12.512, 6.75, 7.25], [10.086, 6.158, 2.29], [3.049, 5.021, 1.45], [4.238, 8.71, 5.777], [10.736, 2.063, 11.988], [7.843, 10.136, 12.019], [0.703, 6.176, 3.522], [6.468, 5.121, 4.346], [7.049, 0.52, 5.266], [0.134, 4.45, 4.531], [13.379, 9.797, 8.88], [12.589, 0.055, 9.389], [1.164, 13.291, 1.03], [7.04, 2.618, 2.135], [4.235, 10.494, 0.07], [3.362, 8.41, 10.724], [3.558, 0.781, 12.634], [3.226, 2.296, 2.693], [2.178, 1.44, 11.29], [1.068, 12.036, 6.691], [13.41, 8.572, 12.156], [6.346, 6.521, 7.626], [12.209, 9.268, 4.822], [11.526, 10.127, 8.032], [7.503, 8.527, 3.086], [5.34, 12.1, 10.513], [10.539, 5.021, 3.954], [4.427, 5.105, 10.458], [2.041, 4.065, 13.575], [9.387, 7.798, 6.384], [7.798, 10.898, 5.833], [11.452, 13.697, 0.537], [12.944, 13.173, 3.737], [0.723, 1.741, 6.271], [13.349, 3.913, 10.464], [10.802, 13.259, 6.419], [9.842, 4.5, 9.717]], "Si": [[6.227, 12.332, 5.398], [9.657, 6.179, 11.027], [7.595, 10.542, 3.711], [13.129, 10.318, 10.962], [8.223, 8.553, 10.659], [11.405, 8.396, 6.592], [6.839, 13.624, 10.683], [4.663, 5.465, 8.382], [11.354, 3.933, 11.152], [6.501, 2.061, 12.238], [7.161, 11.038, 10.208], [6.521, 4.765, 6.404], [12.949, 12.652, 1.64]]}}, "run_times": ["melt and quench on a learned NEP in LAMMPS, and an anneal on PET-MAD-S 1.6, 6 runs (100 atoms): 1,034 to 1,737 s each on 4 vCPUs (AMD EPYC).", "r²SCAN+rVV10 relaxation in VASP, 6 runs (100 atoms): 456 to 1,702 s each on 16 vCPUs (AMD EPYC, Intel Xeon).", "r²SCAN response to a field in VASP, 2 runs (100 atoms): 998 to 2,226 s each on 16 vCPUs (AMD EPYC, Intel Xeon).", "r²SCAN+rVV10 force constants in VASP, 2 runs (100 atoms): 477 to 583 s each on 16 vCPUs (AMD EPYC).", "r²SCAN+rVV10 elastic constants in VASP, 5 runs (100 atoms): 810 to 1,677 s each on 16 vCPUs (AMD EPYC, Intel Xeon).", "HSE06 levels in VASP, 4 runs (100 atoms): 147 to 1,681 s each on 16 vCPUs (AMD EPYC, Intel Xeon).", "r²SCAN optical spectrum in VASP, 4 runs (100 atoms): 392 to 650 s each on 16 vCPUs (AMD EPYC, Intel Xeon).", "r²SCAN response to a field in VASP, with no result, 2 runs: 80 to 138 s each on 16 vCPUs (AMD EPYC).", "r²SCAN+rVV10 elastic constants in VASP, with no result: 234 s on 16 vCPUs (AMD EPYC)."]}